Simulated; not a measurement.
{"formula": "NiSnSe4", "space_group": "C2/m", "property": "band gap", "method": {"name": "HSE06, without phonons or spin–orbit coupling, but for the values that name the coupling", "program": "dft", "known_error": "In our tests HSE06 closed several narrow gaps, of up to 0.3 eV, and an optical one of 0.75 eV. A zero can also be false where the real crystal has a lower symmetry."}, "notes": ["The calculation keeps the crystal's symmetry, so it could miss a gap that needs orbitals or charges to order, or atoms to pair."], "structure": {"cell": {"a": 11.377, "b": 3.705, "c": 6.372, "beta": 100.37}, "sites": [["Ni", "2a", 0, 0, 0], ["Sn", "2d", 0, 0.5, 0.5], ["Se", "4i", 0.1325, 0, 0.3454], ["Se", "4i", 0.3818, 0, 0.0979]], "relaxed_in": "r²SCAN+rVV10", "starting_structure": "a calculated one from the Open Quantum Materials Database"}, "values": {"band_gap_eV": 0.0, "band_gap_with_spin_orbit_eV": 0.0}, "ground_state": {"method": "r²SCAN+rVV10", "program": "dft", "energy_above_hull_meV_per_atom": 62, "band_gap_eV": 0.0, "band_gap_with_spin_orbit_eV": 0.0, "magnetic_order": "none"}, "notes_on_the_results": {"notes": ["The valence and conduction bands overlap, by at least 0.27 eV.", "When HSE06 is made self-consistent with spin–orbit coupling, any gap is still under 0.05 eV.", "The remaining notes are on the crystal's structure and ground state.", "The crystal's relaxation began in space group P-1 with 6 atoms in the primitive cell, and ended within 0.03 Å of the higher symmetry of space group C2/m."]}, "run_times": {"this_property": ["HSE06 single point with band energies (6 atoms, 128 k-points, bands at 4 k-points): 32 s on 16 vCPUs (AMD EPYC).", "HSE06 single point (6 atoms, 128 k-points): 22 s on 16 vCPUs (AMD EPYC).", "HSE06+SOC single point (6 atoms, 128 k-points): 3.0 min on 16 vCPUs (AMD EPYC).", "Together these used 62 vCPU-minutes."]}}